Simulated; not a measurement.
{"formula": "HfSbSe4", "space_group": "C2/m", "property": "relaxed structure and formation energy", "method": {"name": "r²SCAN+rVV10", "program": "dft", "known_error": "On layered crystals in our tests, it missed measured formation enthalpies by 0.08 eV per atom and volumes by 1.9% on average. Its competing phases and elements may have used any of our builds. Put on one zero, their energies agreed within 0.13 meV per atom in nine of ten, but about one magnetic run in fifty ended in another state."}, "notes": ["A learned potential took the relaxation's first steps, and DFT finished it. No distortion of lower symmetry was looked for, except any that an order of spins or orbitals brings, so the crystal may be unstable against one.", "The values with spin–orbit coupling rest on a further run, with no atom moved. All the others leave it out.", "The hull is built from a list of measured and predicted phases of these elements, in the same method. Most of those were relaxed by a learned potential and then loosely by DFT, which in a few left the potential's cell as it was.", "In our tests the cohesive energies of 22 transition metals missed by 0.4 eV per atom on average, and a compound carries its elements' errors in proportion.", "The states at the Fermi level are averaged over about 0.1 eV.", "A label such as Se1 counts that element's sites, in the structure's order.", "The formation energy is relative to hcp Hf, rhombohedral Sb and trigonal Se.", "Our list of phases has no other structure of this formula, so none was compared."], "values": {"formation_energy_eV_per_atom": -0.85, "energy_above_hull_meV_per_atom": 48, "cohesive_energy_eV_per_atom": 4.23, "band_gap_eV": 0.0, "states_at_fermi_level_per_eV_per_atom": 0.33, "unenhanced_sommerfeld_coefficient_mJ_per_K2_per_mol_of_atoms": 0.78, "density_g_per_cm3": 6.48, "volume_Å3_per_atom": 26.32, "magnetic_order": "none", "formation_energy_with_spin_orbit_eV_per_atom": -0.845, "band_gap_with_spin_orbit_eV": 0.0, "states_at_fermi_level_with_spin_orbit_per_eV_per_atom": 0.34, "dimensions_of_bonding": 2, "is_polar": false, "nearest_neighbours_Å": {"Hf–Se": 2.67, "Sb–Se": 2.75}, "neighbours": {"Hf": "6 Se (4 at 2.67 and 2 at 2.69 Å) [HfSe₆ octahedron]", "Sb": "6 Se (2 at 2.75 and 4 at 2.76 Å) [SbSe₆ octahedron, angles 87 to 93°]", "Se1": "1 Hf at 2.69 Å and 2 Sb at 2.76 Å", "Se2": "2 Hf at 2.67 Å and 1 Sb at 2.75 Å"}, "shortest_distances_of_other_pairs_Å": {"Hf–Hf": 3.78, "Sb–Sb": 3.78, "Hf–Sb": 3.87}, "lowest_mixture_of_other_formulas": [{"formula": "Sb2Se3", "space_group": "Pnma", "share_of_atoms": 0.417, "formation_energy_eV_per_atom": -0.289, "structure_is_from": "the Materials Project"}, {"formula": "HfSe3", "space_group": "P2_1/m", "share_of_atoms": 0.333, "formation_energy_eV_per_atom": -1.173, "structure_is_from": "the Materials Project"}, {"formula": "HfSe2", "space_group": "P-3m1", "share_of_atoms": 0.25, "formation_energy_eV_per_atom": -1.545, "structure_is_from": "the Materials Project"}], "energy_above_that_mixture_meV_per_atom": 48}, "structure": {"cell": {"a": 14.077, "b": 3.78, "c": 6.751, "beta": 118.44}, "sites": [["Hf", "2a", 0, 0, 0], ["Sb", "2d", 0, 0.5, 0.5], ["Se", "4i", 0.129, 0, 0.448], ["Se", "4i", 0.3752, 0, 0.0382]], "relaxed_in": "r²SCAN+rVV10", "before_relaxation": {"source": "a calculated one from the Alexandria database", "space_group": "C2/m", "cell": {"a": 15.115, "b": 3.807, "c": 6.821, "beta": 116.25}, "sites": [["Hf", "2a", 0, 0, 0], ["Sb", "2d", 0, 0.5, 0.5], ["Se", "4i", 0.1185, 0, 0.4344], ["Se", "4i", 0.385, 0, 0.0479]]}}, "notes_on_the_results": {"notes": ["Through its 6 Se, Hf shares edges with 2 Hf and 4 Sb. Through its 6 Se, Sb shares edges with 4 Hf and 2 Sb.", "The strongest bonds, judged by their lengths, form layers, and the shortest contact between those is Se–Se at 3.66 Å.", "No lower state came from starting with parallel spins."]}, "run_times": {"relaxation_and_ground_state": ["The learned potential PET-MAD, first guess at the structure, which DFT may not use (6 atoms): 15 s on 4 vCPUs (AMD EPYC).", "r²SCAN+rVV10 single point, 2 runs (6 atoms): 13 s (240 k-points, light settings) and 14 s (60 k-points, spin-polarised) on 4 vCPUs (AMD EPYC).", "r²SCAN+rVV10 single point, 2 runs (6 atoms, 240 k-points, spin-polarised, light settings): 8 to 10 s each on 16 vCPUs (AMD EPYC).", "r²SCAN+rVV10 relaxation, 2 runs (6 atoms): 17 s (240 k-points, 8 steps) and 22 s (648 k-points, 7 steps) on 16 vCPUs (AMD EPYC).", "r²SCAN+rVV10 single point with band energies (6 atoms, 288 k-points, bands at 372 k-points): 11 s on 16 vCPUs (AMD EPYC).", "r²SCAN+rVV10 single point with density of states (6 atoms, 135 k-points, 1,080-point k-mesh for the density of states): 9 s on 16 vCPUs (AMD EPYC).", "r²SCAN+rVV10+SOC single point with density of states (6 atoms, 135 k-points, 1,080-point k-mesh for the density of states): 32 s on 16 vCPUs (AMD EPYC).", "Together these used 32 vCPU-minutes."]}}